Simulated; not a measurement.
{"formula": "Sc2HfInC", "space_group": "P4/mmm", "property": "optical response and colour of a metal", "method": {"name": "r²SCAN", "program": "dft", "known_error": "In our tests on 21 metals, its reflectance near 633 nm missed the measured one by 4 percentage points in the median, but by 19 to 28 in copper, TiN and AuAl₂, and in an earlier test by 38 in VN."}, "notes": ["The spectrum is that of independent particles, without local fields or spin–orbit coupling. The free electrons' damping isn't calculated, but taken as 0.1 eV. The transitions between bands are smeared by 0.1 eV, and their lifetimes, which would smooth peaks and dips, are left out.", "A reflectance is a flat surface's at normal incidence, and the colour is that of its mirror reflection in daylight. They and ε are means over polarisations. The film is free-standing and has that mean ε, and the sunlight is AM1.5G. The sphere is far smaller than the wavelength, and a value for a range is a mean over photon energy.", "The lowest plasmon is taken as the first energy at which ε₁ rises through zero with an ε₂ under 2, or under 5 if that zero is sharp. The strongest peak of energy loss can lie far higher."], "values": {"unscreened_plasma_energy_of_free_electrons_eV": 3.13, "least_unscreened_plasma_energy_over_polarisations_eV": 2.98, "polarisation_of_plasmon_and_onset": "along c", "lowest_plasmon_eV": 0.77, "interband_onset_eV": 1.05, "width_of_clear_window_above_plasmon_eV": 0.27, "reflectance_percent": {"450 nm": 56, "550 nm": 49, "633 nm": 47, "650 nm": 47}, "permittivity_at_633_nm": {"ε1": 15, "ε2": 18}, "interband_ε2": {"0.5 eV": 0.4, "0.75 eV": 0.04, "1 eV": 0.62, "1.25 eV": 5.8, "1.5 eV": 14, "2 eV": 17, "3 eV": 24, "5 eV": 8.2}, "colour_CIELAB": {"L*": 75, "a*": 2, "b*": -7, "C*": 7}, "sunlight_absorbed_by_an_opaque_piece_percent": 54, "daylight_through_a_10_nm_film_percent": 21, "width_of_hyperbolic_range_eV": 0.0, "absorption_of_a_small_sphere_in_water_um2_per_um3": {"400 to 700 nm": 8.5, "700 to 1350 nm": 2.1}, "mean_interband_ε2_from_800_to_2500_nm": 3.8}, "structure": {"cell": {"a": 4.523, "c": 4.511}, "sites": [["Sc", "2e", 0, 0.5, 0.5], ["Hf", "1a", 0, 0, 0], ["In", "1c", 0.5, 0.5, 0], ["C", "1b", 0, 0, 0.5]], "relaxed_in": "r²SCAN", "starting_structure": "a calculated one from the Alexandria database"}, "ground_state": {"method": "r²SCAN", "program": "dft", "energy_above_hull_meV_per_atom": 25, "magnetic_order": "none"}, "notes_on_the_results": {"notes": ["The free electrons' plasma energy is 3.13 eV (3.0 across c and 3.4 along c). The plasmon is given for light polarised along c, where the crystal conducts best. With the transitions between bands, the lowest plasmon lies at 0.77 eV, where that polarisation's ε₁ rises through zero and ε₂, with the free electrons' part, is 2.5. With such a loss a zero counts only if its width is under a fifth of its energy, and this one's width is 0.09 eV, which depends on the assumed damping. By axis, the lowest plasmons are: 0.68 eV across c and 0.77 eV along c.", "Up to 8 eV, the mean ε₂ of the transitions between bands has a local peak of 28 at 2.8 eV. For light polarised along c, the ε₂ of the transitions between bands first reaches 1 at 1.05 eV. It stays under 1 from the plasmon up to 1.05 eV, which is a clear window of 0.27 eV.", "At 633 nm, depending on the polarisation, it reflects 48% across c and 45% along c, a contrast of 2 points by the unrounded values.", "Between 0.5 and 5 eV, a small sphere of it in water absorbs with its most prominent peak at 0.64 eV, where its cross-section for each volume is 14 μm² per μm³ and ε is −2.5 + 3.4i for the polarisation that absorbs most. By 5 eV that cross-section has risen further, to 56. The sphere's plasmon needs ε₁ near −3.5 and a small ε₂.", "From 3.63 eV to 4.17 eV, ε₁ is negative for one polarisation and positive for another, and that is the widest of several such stretches. But to count as hyperbolic it has to be larger in size than ε₂ in both, and no such range is 0.05 eV wide. Within that stretch it comes nearest at 3.92 eV, where ε is −3.7 + 8.2i across c and 3.5 + 9.6i along c."]}, "run_times": {"this_property": ["r²SCAN single point with independent-particle optics (5 atoms, 640 k-points, 320-point k-mesh for the optics, 77 bands, k·p interpolation between the k-points): 31 s on 4 vCPUs (AMD EPYC)."]}}